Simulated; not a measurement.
{"formula": "Sr2IrSnN", "space_group": "P4/mmm", "property": "Mössbauer parameters", "of": {"nucleus": "193Ir"}, "method": {"name": "r²SCAN", "program": "dft", "known_error": "These runs use's own PAW data, which differ from the ground state's."}, "notes": ["Spin–orbit coupling is left out, which can move the gradients at and beside Ir and Sn. In our tests it moved some heavy elements' by next to nothing, and Bi's in Bi₂Se₃ by over half."], "structure": {"cell": {"a": 5.658, "c": 3.742}, "sites": [["Sr", "2e", 0, 0.5, 0.5], ["Ir", "1a", 0, 0, 0], ["Sn", "1c", 0.5, 0.5, 0], ["N", "1b", 0, 0, 0.5]], "relaxed_in": "r²SCAN", "starting_structure": "a calculated one from the Alexandria database"}, "values": {"sites": {"Ir": {"isomer_shift_mm_per_s": 1.47, "quadrupole_splitting_mm_per_s": -8.56, "Vzz_1e21_V_per_m2": -55.5, "asymmetry": 0, "Vzz_axis": "along c (towards a neighbouring N)"}}}, "ground_state": {"method": "r²SCAN", "program": "dft", "energy_above_hull_meV_per_atom": 128, "magnetic_order": "none"}, "notes_on_the_results": {"notes": ["The parameters are for atoms at rest. Velocities are for the γ ray of 73 keV. The splitting has the sign of eQVzz, for the ground level's tabulated quadrupole moment Q of +751 mb (Stone, IAEA, INDC(NDS)-0833, 2021).", "By Löwdin's projections in the DFT code, Ir's d orbitals hold 7.70 electrons, and dxy + dx²−y² − (dxz + dyz)/2 − dz² is +0.98, with z along the axis of Vzz. These counts move charge from anions to cations, so they compare only between sites with like neighbours, and to about 0.03 electron. A positive imbalance makes Vzz more positive, but uneven p orbitals, which aren't counted, often outweigh it.", "The isomer shift is against Ir metal, from the density at the nucleus by a straight line that is fitted to the measured shifts of 7 sites. So few sites make the known error itself unsure, and five of them are complex ions, which we calculated in salts of our own choice."]}, "run_times": {"this_property": ["r²SCAN single point with electric field gradients (5 atoms, 3,200 k-points): 36 s on 4 vCPUs (Intel Xeon).", "r²SCAN single point with electric field gradients on a coarser k-mesh as a check (5 atoms, 1,536 k-points): 17 s on 4 vCPUs (Intel Xeon).", "r²SCAN single point (5 atoms, 720 k-points): 14 s on 4 vCPUs (AMD EPYC).", "Together these used 4.5 vCPU-minutes."]}}